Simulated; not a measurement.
{"formula": "LaCo4P12", "space_group": "Im-3", "property": "plasma frequency and Fermi velocity", "method": {"name": "r²SCAN", "program": "The DFT code and BoltzTraP2 26.3.1", "known_error": "In our tests on 28 metals, its plasma frequencies missed the measured ones by 13% in the median and were mostly too high, most of all in the magnets Fe and FeSn, at 1.7 and 2.6 times the measured."}, "notes": ["BoltzTraP2 interpolated the bands from 57 irreducible k-points. The sums over the Fermi surface are at 300 K, without spin–orbit coupling. The plasma frequency is Drude's, unscreened. All electrons are taken to have one mean free path λ, which isn't calculated. Correlations that make electrons heavier are left out.", "The remaining notes are on the crystal's structure and ground state.", "r²SCAN puts the magnetic metals Cr, Fe and Co too low in energy beside many of their compounds, so one that has been made can seem unstable, most of all where that element is among its competing phases."], "values": {"plasma_frequency_eV": 2.43, "rms_fermi_velocity_1e5_m_per_s": 2.59, "resistivity_times_mean_free_path_1e-16_ohm_m2": 23.0}, "structure": {"cell": {"a": 7.802}, "sites": [["La", "2a", 0, 0, 0], ["Co", "8c", 0.25, 0.25, 0.25], ["P", "24g", 0, 0.1499, 0.3559]], "relaxed_in": "r²SCAN", "starting_structure": "a calculated one from the Alexandria database"}, "ground_state": {"method": "r²SCAN", "program": "dft", "energy_above_hull_meV_per_atom": 103, "magnetic_order": "none"}, "notes_on_the_results": {"notes": ["On their own k-mesh, these sums have 0.47 states per eV and atom at the Fermi level."]}, "run_times": {"this_property": ["r²SCAN single point with band energies (17 atoms, 6×6×6 k-mesh, bands at 24 k-points): 10 s on 4 vCPUs (AMD EPYC).", "r²SCAN single point with band energies, 2 runs (17 atoms, 6×6×6 k-mesh): 7 s (bands at 57 k-points) and 28 s (bands at 320 k-points) on 16 vCPUs (AMD EPYC).", "BoltzTraP2, band interpolation and Boltzmann transport, 2 runs (17 atoms, 6 bands): 3 s (24 irreducible k-points) and 3 s (57 irreducible k-points) on 4 vCPUs (AMD EPYC).", "Together these used 10 vCPU-minutes."]}}